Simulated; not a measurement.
{"formula": "YBO2Te", "space_group": "Cmc2_1", "property": "relaxed structure and formation energy", "method": {"name": "r²SCAN", "program": "dft", "known_error": "On oxides and halides in our tests, it missed measured formation enthalpies by 0.07 eV per atom and volumes by 1% on average. Its competing phases and elements may have used any of our builds. Put on one zero, their energies agreed within 0.13 meV per atom in nine of ten, but about one magnetic run in fifty ended in another state."}, "notes": ["A learned potential took the relaxation's first steps, and DFT finished it. No distortion of lower symmetry was looked for, except any that an order of spins or orbitals brings, so the crystal may be unstable against one.", "The values with spin–orbit coupling rest on a further run, with no atom moved. All the others leave it out.", "The hull is built from a list of measured and predicted phases of these elements, in the same method. Most of those were relaxed by a learned potential and then loosely by DFT, which in a few left the potential's cell as it was.", "In our tests the cohesive energies of 22 transition metals missed by 0.4 eV per atom on average, and a compound carries its elements' errors in proportion.", "A label such as O1 counts that element's sites, in the structure's order.", "Our list of phases has no other structure of this formula, so none was compared.", "The gap in r²SCAN is typically 20 to 30% too narrow, by our tests."], "values": {"formation_energy_eV_per_atom": -2.549, "energy_above_hull_meV_per_atom": 0, "cohesive_energy_eV_per_atom": 6.2, "band_gap_eV": 1.66, "gap_is_direct": false, "least_direct_gap_eV": 2.24, "density_g_per_cm3": 4.05, "volume_Å3_per_atom": 21.26, "magnetic_order": "none", "formation_energy_with_spin_orbit_eV_per_atom": -2.546, "band_gap_with_spin_orbit_eV": 1.58, "least_direct_gap_with_spin_orbit_eV": 2.17, "dimensions_of_bonding": 3, "is_polar": true, "nearest_neighbours_Å": {"B–O": 1.32, "Y–O": 2.29, "Y–Te": 3.05}, "neighbours": {"Y": "3 O (1 at 2.29, 1 at 2.41 and 1 at 2.46 Å) and 4 Te (2 at 3.05, 1 at 3.17 and 1 at 3.20 Å) [YO₃Te₄ pentagonal bipyramid]", "B": "3 O (1 at 1.32, 1 at 1.38 and 1 at 1.40 Å)", "O1": "2 B at 1.38 and 1.40 Å (128° apart) and 1 Y at 2.46 Å", "O2": "1 B at 1.32 Å and 2 Y at 2.29 and 2.41 Å", "Te": "4 Y (2 at 3.05, 1 at 3.17 and 1 at 3.20 Å)"}, "shortest_distances_of_other_pairs_Å": {"Y–B": 2.87}, "lowest_mixture_of_other_formulas": [{"formula": "YBO3", "space_group": "Cmcm", "share_of_atoms": 0.647, "formation_energy_eV_per_atom": -3.377, "structure_is_from": "the Materials Project"}, {"formula": "Y2Te3", "space_group": "Fddd", "share_of_atoms": 0.176, "formation_energy_eV_per_atom": -1.698, "structure_is_from": "the Materials Project"}, {"formula": "Te", "share_of_atoms": 0.094}, {"formula": "B6O", "space_group": "R-3m", "share_of_atoms": 0.082, "formation_energy_eV_per_atom": -0.753, "structure_is_from": "the Materials Project"}], "energy_above_that_mixture_meV_per_atom": -3}, "structure": {"cell": {"a": 6.101, "b": 16.483, "c": 4.229}, "sites": [["Y", "4a", 0, 0.1783, 0], ["B", "4a", 0, 0.0403, 0.4151], ["O", "4a", 0, 0.0308, 0.0871], ["O", "4a", 0, 0.1164, 0.5153], ["Te", "4a", 0, 0.3227, 0.5057]], "relaxed_in": "r²SCAN", "before_relaxation": {"source": "a guess, made by putting other elements into another crystal's structure, and relaxing or resizing it with learned potentials", "space_group": "Cmc2_1", "cell": {"a": 6.066, "b": 16.777, "c": 4.227}, "sites": [["Y", "4a", 0, 0.1748, 0], ["B", "4a", 0, 0.0395, 0.413], ["O", "4a", 0, 0.0306, 0.0839], ["O", "4a", 0, 0.1143, 0.5137], ["Te", "4a", 0, 0.3165, 0.5063]]}}, "notes_on_the_results": {"notes": ["Through its 3 O and 4 Te, Y shares edges with 6 Y and 1 B, and corners with 2 Y and 2 B. Through its 3 O, B shares an edge with 1 Y, and corners with 2 Y and 2 B (B–O–B 128°).", "The formation energy is relative to hcp Y (ferromagnetic in r²SCAN, unlike the real metal; the moments lower that metal by about 40 meV per Y atom), α-rhombohedral B, O₂ molecules and trigonal Te.", "No moments survive from a start with parallel spins.", "The band gap is indirect, from Γ to a point near k = (0, 0, 0.45). The least direct gap lies at the zone-boundary point k = (0, 1, 0). Here k is in the reciprocal axes of the conventional cell."]}, "run_times": {"relaxation_and_ground_state": ["The learned potential PET-MAD, first guess at the structure, which DFT may not use (10 atoms): 10 s on 4 vCPUs (AMD EPYC).", "r²SCAN single point, 3 runs (10 atoms): from 7 s (32 k-points) to 20 s (48 k-points, spin-polarised) on 4 vCPUs (AMD EPYC), summing to 41 s.", "r²SCAN relaxation (10 atoms, 48 k-points, 6 steps): 14 s on 4 vCPUs (AMD EPYC).", "r²SCAN single point with band energies, 3 runs (10 atoms, 48 k-points): from 8 s (bands at 7 k-points) to 24 s (bands at 77 k-points) on 4 vCPUs (AMD EPYC), summing to 46 s.", "r²SCAN+SOC single point with band energies (10 atoms, 32 k-points, bands at 13 k-points): 9 s on 16 vCPUs (AMD EPYC).", "Together these used 9.8 vCPU-minutes."]}}